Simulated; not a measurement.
{"formula": "MgCoSb", "space_group": "R-3m", "property": "magnetic ordering temperature, exchange couplings and magnons", "method": {"name": "r²SCAN linear response, with a classical Monte Carlo", "program": "The DFT code and UppASD 6.0.2"}, "notes": ["The spins are turned slightly, with all the electrons free to relax, and the energy is mapped on E = −Σ J e·e over pairs of unit vectors, so a positive J favours parallel spins.", "The model leaves out anisotropy, which can hold a collinear order against a small gain.", "The Curie–Weiss temperature is much rougher than an ordering temperature, and can have the wrong sign where couplings compete.", "A coupling's neighbours are the number of such pairs that an atom of its first site has, on average.", "The values leave out spin–orbit coupling.", "The remaining notes are on the crystal's structure and ground state.", "r²SCAN puts the magnetic metals Cr, Fe and Co too low in energy beside many of their compounds, so one that has been made can seem unstable, most of all where that element is among its competing phases.", "r²SCAN can give a metal moments that are too large, or that the real one lacks, and can choose the wrong order."], "caution": "Some of these results are doubtful; see the notes after them.", "structure": {"cell": {"a": 4.318, "c": 20.074}, "sites": [["Mg", "6c", 0, 0, 0.2382], ["Co", "6c", 0, 0, 0.3699], ["Sb", "3a", 0, 0, 0], ["Sb", "3b", 0, 0, 0.5]], "relaxed_in": "r²SCAN", "starting_structure": "a calculated one from the Alexandria database"}, "values": {"neel_temperature_K": null, "mean_field_temperature_K": null, "curie_weiss_temperature_K": -222, "model_keeps_the_order": false, "magnon_bandwidth_meV": null, "mean_spins_with_what_they_induce_μB": {"Co": 1.06}, "chief_couplings": [{"pair": "Co–Co", "distance_Å": 2.89, "neighbours": 1, "spins": "opposed", "J_meV": 13.3}, {"pair": "Co–Co", "distance_Å": 2.89, "neighbours": 2, "spins": "parallel", "J_meV": 8.0}, {"pair": "Co–Co", "distance_Å": 4.32, "neighbours": 2, "spins": "parallel", "J_meV": -16.4}, {"pair": "Co–Co", "distance_Å": 4.32, "neighbours": 4, "spins": "opposed", "J_meV": -7.1}, {"pair": "Co–Co", "distance_Å": 5.2, "neighbours": 2, "spins": "opposed", "J_meV": -6.7}, {"pair": "Co–Co", "distance_Å": 5.2, "neighbours": 1, "spins": "opposed", "J_meV": -1.8}, {"pair": "Co–Co", "distance_Å": 5.22, "neighbours": 1, "spins": "parallel", "J_meV": 35.0}, {"pair": "Co–Co", "distance_Å": 6.76, "neighbours": 4, "spins": "parallel", "J_meV": -3.2}, {"pair": "Co–Co", "distance_Å": 6.76, "neighbours": 2, "spins": "opposed", "J_meV": -1.6}, {"pair": "Co–Co", "distance_Å": 6.78, "neighbours": 4, "spins": "opposed", "J_meV": -6.5}, {"pair": "Co–Co", "distance_Å": 6.78, "neighbours": 2, "spins": "parallel", "J_meV": -1.4}]}, "ground_state": {"method": "r²SCAN", "program": "dft", "energy_above_hull_meV_per_atom": 165, "magnetic_order": "antiferromagnetic"}, "notes_on_the_results": {"notes": ["In this calculation it is a metal.", "All of one atom's couplings add up to: Co +57.4 meV. In such a sum each counts as positive where it favours this order. The model fades them out between 12 and 24 Å, and each sum is of the faded ones, though the chief couplings are given whole. Pairs that the crystal's symmetry relates have different couplings in this order, which no Heisenberg model on a rigid lattice would give. One cause may be that the order strains the cell, so that the pairs' lengths differ from those listed by up to 0.04 Å. The couplings are therefore averaged, and then add up to: Co +83.4 meV. In the model, parallel spins lie 70 meV per spin above this order, with the structure held.", "Cooled in UppASD, the model ends in another collinear order, 3.6 meV per spin below this order. That gain is 8.0% of the cooled state's energy. In that state the Co–Co pairs at 4.32 Å that are opposed in this order have a mean cosine of 0.00, and the Co–Co pairs at 4.32 Å that are parallel in this order have a mean cosine of −1.00. That is for the averaged couplings. With those that were calculated, a small turn lowers this order's energy markedly, so a canted state or another order may lie lower.", "In a classical Monte Carlo (UppASD) the cooled state orders at 161 K, against 350 K in mean field. Since that state isn't the collinear order that was calculated, neither of its temperatures is given as a value. Couplings from small turns may not hold so far from the calculated order, so they suggest only that turning some spins would lower it. Moments this small change their size as they turn, which the model leaves out, so the temperatures may be wrong by a factor of two or more.", "The response is on a k-mesh of 432 points, with a smearing of 0.1 eV.", "A metal's distant couplings converge slowly. In our test on 142 metals of up to 16 atoms, by the force theorem, a k-mesh 1.5 times as fine, with the couplings faded out by 36 Å, changed the mean-field temperature by a median 1%. It changed those stiffnesses and magnon speeds that we would give as values by a median 3%, and one in ten by over 14%, and it reversed the order's stability against small turns in 9 of the metals.", "The remaining notes are on the crystal's structure and ground state.", "Another structure of this formula, one from Alexandria in space group P4/nmm, lies 68 meV per atom below the crystal.", "In its magnetic order, a distortion strains the crystal by up to 0.3% and shifts atoms by up to 0.02 Å, which is averaged out in the structure that is given."]}, "run_times": {"this_property": ["r²SCAN single point (12 atoms, 80 k-points, spin-polarised, light settings): 16 s on 4 vCPUs (Intel Xeon).", "r²SCAN single point with exchange couplings (12 atoms, 432 k-points, spin-polarised): 7.6 min on 16 vCPUs (Intel Xeon).", "UppASD, classical Heisenberg Monte Carlo temperature scan with the model's ground state (4 spins and 2,166 couplings per cell, supercells of some thousands of spins): 7.0 min on 4 vCPUs (AMD EPYC).", "Together these used 2.5 vCPU-hours."]}}